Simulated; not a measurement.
{"formula": "K2CeMnO4", "space_group": "P2/m", "property": "band gap", "method": {"name": "HSE06, without phonons or spin–orbit coupling", "program": "dft", "known_error": "In our tests on eight chalcogenides of divalent manganese, HSE06 missed the measured gap by 0.3 eV on average, and was about 1 eV too narrow in the one oxide."}, "notes": ["Whether the gap is direct is judged in the zone of the magnetic cell, which is twice as large as the crystal's primitive cell and folds its bands.", "Excitations within a partly filled d shell can absorb light far below this gap.", "The remaining notes are on the crystal's structure and ground state.", "r²SCAN+U can choose the wrong magnetic order, or give one to a crystal that really has none."], "structure": {"cell": {"a": 5.725, "b": 3.518, "c": 6.457, "beta": 107.45}, "sites": [["K", "1a", 0, 0, 0], ["K", "1e", 0.5, 0.5, 0], ["Ce", "1f", 0, 0.5, 0.5], ["Mn", "1g", 0.5, 0, 0.5], ["O", "2m", 0.2295, 0, 0.6899], ["O", "2n", 0.2634, 0.5, 0.3134]], "relaxed_in": "r²SCAN+U (U = 1 eV on Ce and 1.7 eV on Mn)", "starting_structure": "a calculated one from the Alexandria database"}, "values": {"band_gap_eV": 2.93, "gap_type": "direct", "least_direct_gap_eV": 2.93, "sizes_of_the_largest_moments_within_atomic_spheres_μB": {"Mn": 4.31}}, "ground_state": {"method": "r²SCAN+U", "program": "dft", "energy_above_hull_meV_per_atom": 50, "band_gap_eV": 1.56, "magnetic_order": "antiferromagnetic"}, "run_times": {"this_property": ["HSE06 single point with band energies (16 atoms, 30 k-points, bands at 8 k-points, spin-polarised): 3.5 min on 16 vCPUs (AMD EPYC)."]}}